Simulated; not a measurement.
{"title": "Pt dissolved in TiB₂", "series": ["Guests in TiB₂, between the sites", "Guests in TiB₂, on the B site", "Guests in TiB₂, on the Ti site", "Pt in conducting borides, oxides and phosphides, between the sites", "Pt in conducting borides, oxides and phosphides, on a metal's site", "Pt in conducting borides, oxides and phosphides, on a non-metal's site"], "method": "Plane-wave PAW DFT in our DFT code, in a neutral periodic cell of the ideal crystal, of fixed size, at 0 K, with no zero-point energy or spin–orbit coupling. The learned potential PET-OMat-S 1.0 proposed starting structures, and gives none of the values. r²SCAN relaxed them with quicker settings: a 2×2×2 k-mesh, a smearing of 0.2 eV, coarser grids, larger cores for a host's late metals, and plane waves that fade out around 390 eV. r²SCAN's energies are single points at those structures, on a 6×6×5 mesh (interpolated from a coarser one) with that cutoff at 570 eV and a search for lower electronic and magnetic states, and are extrapolated from a smearing of 0.1 eV to none. PBEsol, RPBE and optB86b-vdW gave single points on the coarse mesh, with spin only where r²SCAN has moments and with those structures stretched to each one's own lattice, and take r²SCAN's correction for the mesh.", "definitions": "A solution energy is that of putting one guest atom in the crystal, and is positive where that costs energy. The guest comes from face-centred cubic Pt. A removed host atom goes to a reservoir at either of two limits. Each is where the host meets that pure element (hexagonal close-packed Ti; α-rhombohedral B) or, if that comes first, where the other element's vacancies cost nothing. Each method has its own limits, which are named as in r²SCAN. These are outer bounds, which ignore antisites, the host's other compounds and any that the guest would form. A relaxation volume is by how much the defect would swell the crystal at a fixed shape (which the bulk modulus also assumes), from the cell's pressure. The strain energy is roughly what that swelling would take off the solution energy, and hasn't been taken off. A route's highest saddle includes the making of any vacancy, and so is its activation energy in equilibrium, along its easiest direction. Routes and sites that aren't listed aren't compared, and may be lower.", "known_errors": "These solution energies haven't been checked against measurements. Interstitials' barriers in compounds haven't been checked against measurements. In compounds, activation energies were on average 51% off the measured ones, and 9 of 10 were too high. That misses our mark for the values. In tests, a final mesh 1.6 times as dense moved 9 solution energies by 0.03 eV on average (0.9% of their size, and 0.06 eV at most). Cells of twice the size moved 15 solution energies by 0.05 eV on average (1.4% of their size, and 0.19 eV at most). VASP in our DFT code's place moved 9 solution energies by 0.01 eV on average (0.3% of their size, and 0.03 eV at most).", "doubts": ["Some of these results are doubtful; see the notes after them."], "host": {"name": "TiB₂", "structure": "AlB₂ type", "space_group": "P6/mmm (191)", "r²SCAN lattice constants, Å": [3.025, 3.025, 3.222], "r²SCAN bulk modulus, GPa": 263, "supercell": "192 sites, at least 12.1 Å from their images", "formation energy, eV per atom": {"r²SCAN": -1.12, "PBEsol": -1.13, "RPBE": -1.04, "optB86b-vdW": -1.1}, "r²SCAN mean Bader charges, e": {"Ti": 1.54, "B": -0.77}, "r²SCAN chemical potentials, in eV from the pure elements'": {"Ti-rich": {"Ti": 0.0, "B": -1.68}, "B-rich": {"Ti": -3.36, "B": 0.0}}}, "sites": {"on the Ti site": {"solution energy, eV": {"against pure Ti": {"r²SCAN": 6.12, "PBEsol": 5.92, "RPBE": 5.66, "optB86b-vdW": 5.88}, "Ti-rich": {"r²SCAN": 6.12, "PBEsol": 5.92, "RPBE": 5.66, "optB86b-vdW": 5.88}, "B-rich": {"r²SCAN": 2.75, "PBEsol": 2.53, "RPBE": 2.55, "optB86b-vdW": 2.59}}, "agreement": "r²SCAN, PBEsol, RPBE and optB86b-vdW put its value against pure Ti from 5.66 to 6.12 eV, a spread of 8% of r²SCAN's value.", "in r²SCAN": {"guest's nearest atoms' distances, Å": {"B": [2.42, 2.42, 2.43, 2.43, 2.43, 2.43, 2.43, 2.43, 2.43, 2.43, 2.43, 2.43], "Ti": [3.02, 3.02, 3.02, 3.02, 3.02, 3.03]}, "guest's Bader charge, e": -0.17, "guest's Bader volume, Å³": 15.2, "guest's moment, μB": 0.0, "relaxation volume, Å³": 3.2, "those distances in the perfect crystal, Å": {"B": [2.38, 2.38, 2.38, 2.38, 2.38, 2.38, 2.38, 2.38, 2.38, 2.38, 2.38, 2.38], "Ti": [3.02, 3.02, 3.02, 3.02, 3.02, 3.02]}, "guest's distance from the site, Å": 0.0, "largest move of a host atom, Å": 0.06, "strain energy of the fixed cell, eV": 0.01, "atoms around the guest (x y z from it, Å)": "B 0.00 1.76 1.67; B 1.52 0.88 1.67; B -1.53 0.88 1.67; B 1.53 -0.88 1.67; B 1.52 0.88 -1.67; B 0.00 1.76 -1.67; B -1.53 -0.88 1.67; B -1.53 0.88 -1.67; B 0.00 -1.76 1.67; B 1.52 -0.88 -1.67; B 0.00 -1.76 -1.67; B -1.53 -0.88 -1.67; Ti -1.51 2.62 0.00; Ti 3.02 0.00 0.00; Ti -3.02 0.00 0.00; Ti 1.51 -2.62 0.00; Ti 1.51 2.62 0.00; Ti -1.51 -2.62 0.00; Ti 0.00 0.00 3.27; Ti 0.00 0.00 -3.27"}}, "on the B site": {"solution energy, eV": {"against pure B": {"r²SCAN": 5.49, "PBEsol": 5.71, "RPBE": 5.33, "optB86b-vdW": 5.58}, "Ti-rich": {"r²SCAN": 3.8, "PBEsol": 4.01, "RPBE": 3.78, "optB86b-vdW": 3.93}, "B-rich": {"r²SCAN": 5.49, "PBEsol": 5.71, "RPBE": 5.33, "optB86b-vdW": 5.58}}, "agreement": "r²SCAN, PBEsol, RPBE and optB86b-vdW put its value against pure B from 5.33 to 5.71 eV, a spread of 7% of r²SCAN's value.", "in r²SCAN": {"guest's nearest atoms' distances, Å": {"B": [1.98, 1.98, 1.98], "Ti": [2.5, 2.51, 2.51, 2.51, 2.51, 2.51]}, "guest's Bader charge, e": -1.83, "guest's Bader volume, Å³": 17.5, "guest's moment, μB": 0.0, "relaxation volume, Å³": 18.5, "those distances in the perfect crystal, Å": {"B": [1.75, 1.75, 1.75]}, "guest's distance from the site, Å": 0.0, "largest move of a host atom, Å": 0.23, "strain energy of the fixed cell, eV": 0.17, "atoms around the guest (x y z from it, Å)": "B -1.71 0.99 0.00; B 0.00 -1.98 0.00; B 1.71 0.99 0.00; Ti 1.60 -0.92 1.69; Ti -1.60 -0.92 1.70; Ti -1.60 -0.92 -1.70; Ti 0.00 1.85 1.70; Ti 1.60 -0.92 -1.70; Ti 0.00 1.85 -1.70; B -3.08 0.00 0.00; B 1.54 -2.67 0.00; B -1.54 -2.67 0.00; B -1.54 2.67 0.00; B 3.08 0.00 0.00; B 1.54 2.67 0.00; B 0.00 0.00 3.22; B 0.00 0.00 -3.22"}}, "added, as an interstitial": {"solution energy, eV": {"r²SCAN": 9.7, "PBEsol": 9.67, "RPBE": 9.31, "optB86b-vdW": 9.58}, "agreement": "r²SCAN, PBEsol, RPBE and optB86b-vdW put it from 9.31 to 9.70 eV, a spread of 4% of r²SCAN's value.", "in r²SCAN": {"form": "The guest is on a site of B, 0.05 Å from its centre. An atom of B (2.0 Å from the guest) lies off the sites, 1.68 Å from an atom of B.", "guest's nearest atoms' distances, Å": {"B": [1.98, 1.99, 1.99, 2.03], "Ti": [2.49, 2.53, 2.53, 2.53]}, "guest's Bader charge, e": -1.65, "guest's Bader volume, Å³": 16.8, "guest's moment, μB": 0.0, "relaxation volume, Å³": 26.7, "atoms around the guest (x y z from it, Å)": "B 1.72 0.99 0.04; B -1.72 1.00 0.07; B 0.01 -1.99 0.07; B 1.06 0.61 -1.62; Ti -1.62 -0.94 -1.64; Ti 1.58 -0.93 1.74; Ti -0.02 1.84 1.74; Ti -1.60 -0.92 1.73; Ti 1.70 -1.20 -1.61; Ti -0.19 2.07 -1.62; B -1.54 -2.68 0.05; B -3.09 0.01 0.05; B 1.52 2.70 0.09; B 3.10 -0.03 0.09; B 0.01 0.01 -3.11; B 1.54 -2.71 0.10; B -1.58 2.69 0.10; B -0.01 -0.01 3.27", "strain energy of the fixed cell, eV": 0.36}}}, "compared": {"Ti-rich": {"lowest of these sites": {"r²SCAN": "B site", "PBEsol": "B site", "RPBE": "B site", "optB86b-vdW": "B site"}, "each route's highest saddle over the guest on its lowest site, eV": {"as an interstitial": {"r²SCAN": 8.25, "PBEsol": 8.02, "RPBE": 7.8, "optB86b-vdW": 7.88}, "by Ti vacancies": {"r²SCAN": 12.09, "PBEsol": 12.27, "RPBE": 11.19, "optB86b-vdW": 11.81}}, "lowest of these routes": {"r²SCAN": "as an interstitial", "PBEsol": "as an interstitial", "RPBE": "as an interstitial", "optB86b-vdW": "as an interstitial"}}, "B-rich": {"lowest of these sites": {"r²SCAN": "Ti site", "PBEsol": "Ti site", "RPBE": "Ti site", "optB86b-vdW": "Ti site"}, "each route's highest saddle over the guest on its lowest site, eV": {"as an interstitial": {"r²SCAN": 9.3, "PBEsol": 9.5, "RPBE": 9.02, "optB86b-vdW": 9.23}, "by Ti vacancies": {"r²SCAN": 6.41, "PBEsol": 6.97, "RPBE": 6.21, "optB86b-vdW": 6.57}}, "lowest of these routes": {"r²SCAN": "by Ti vacancies", "PBEsol": "by Ti vacancies", "RPBE": "by Ti vacancies", "optB86b-vdW": "by Ti vacancies"}}}, "notes_on_the_results": {"doubts": ["The route as an interstitial has doubts, which its own record lists.", "The route by Ti vacancies has doubts, which its own record lists."]}, "run_times": ["r²SCAN relaxation of the perfect supercell, in our DFT code (192 atoms): 76 s on 16 vCPUs (AMD EPYC).", "r²SCAN single points at the full cutoff, on the fine mesh with a search for lower electronic states, and on the coarse mesh, in our DFT code, 8 runs (192 to 193 atoms): 40 to 59 s each on one H100.", "single points in PBEsol, RPBE, optB86b-vdW, in our DFT code, 4 runs (192 to 193 atoms): 11 to 53 s each on one H100.", "relaxations of a reference crystal or molecule in each functional, in our DFT code, 8 runs (1 to 36 atoms): 13 to 83 s each on 8 vCPUs (AMD EPYC).", "a search for single sites' forms with the learned potential PET-OMat-S 1.0, which only proposes structures, 2 runs (192 atoms): 113 to 130 s each on 4 vCPUs (AMD EPYC).", "r²SCAN relaxations of one site, in our DFT code, 2 runs (192 atoms): 104 to 113 s each on 8 vCPUs (AMD EPYC).", "a search for forms and paths with the learned potential PET-OMat-S 1.0, which only proposes structures (193 atoms): 1,835 s on 8 vCPUs (AMD EPYC).", "a stretch of the search for the lowest path, which is many r²SCAN relaxations and elastic bands, in our DFT code (193 atoms): 489 s on one H100."]}